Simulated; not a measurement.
{"formula": "RbTl2VSe4", "space_group": "I-42m", "property": "orbital make-up of the electronic states", "method": {"name": "r²SCAN+rVV10, with Löwdin's projections of the states", "program": "our DFT code", "known_error": "In our tests on 61 crystals, our DFT code and VASP agreed within 0.05 eV on a centre and 1 point on a share nine times in ten, but another choice of orbitals often changes a share by 10 to 60% of itself, and typically moves a centre by 0.1 eV, or by 0.3 for an early metal's d and 0.7 for a metal's p."}, "notes": ["Our DFT code projects the states on free atoms' orbitals, made orthogonal by Löwdin's method, and our own script averages over energy, so counts and shares are approximate.", "A shell's centre is the mean energy of the middle 80% of its filled states, over all its element's atoms, and its marks are the means around their 10% and 90% points. Its count includes its share of the bonds, so a formally empty shell has one too.", "Energies are from the valence-band top, and states are counted down to −17 eV. A shell may have gaps between its marks, so its centre is a mean and needn't be a level. Weight in a distant band can pull a mark far out, and the centre too.", "The shares of the highest filled and the lowest empty state are means over any states that are degenerate with them. Those within 0.3 eV can differ, since a flatter band nearby can outweigh that state.", "The rest of the states lies in shells that aren't named, such as most elements' outer s, or in no orbital, as between the atoms. Most metals' empty p shells aren't projected on, so their neighbours' counts and shares take in part of that weight.", "These states are calculated without spin–orbit coupling, which would split Rb 4p, Se 4p and Tl 6p.", "The remaining notes are on the crystal's structure and ground state.", "The gap in r²SCAN+rVV10 is typically 20 to 30% too narrow, by our tests."], "values": {"filled_shells": {"Rb 4p": {"electrons_per_atom": 6.0, "centre_eV": -10.28, "lower_mark_eV": -10.6, "upper_mark_eV": -10.1}, "Tl 6s": {"electrons_per_atom": 1.8, "centre_eV": -4.06, "lower_mark_eV": -5.4, "upper_mark_eV": -0.4}, "Tl 6p": {"electrons_per_atom": 1.1, "centre_eV": null, "lower_mark_eV": null, "upper_mark_eV": -0.7}, "V 3d": {"electrons_per_atom": 3.7, "centre_eV": -1.62, "lower_mark_eV": -4.3, "upper_mark_eV": -0.4}, "Se 4p": {"electrons_per_atom": 4.5, "centre_eV": -1.57, "lower_mark_eV": -3.3, "upper_mark_eV": -0.4}}, "shares_within_0.3_eV_of_the_valence_band_top_percent": {"Se 4p": 68, "Tl 6s": 15, "V 3d": 13, "Tl 6p": 2, "the rest": 2}, "shares_within_0.3_eV_of_the_conduction_band_bottom_percent": {"V 3d": 69, "Se 4p": 20, "Tl 6p": 6, "Tl 6s": 1, "the rest": 3}, "shares_of_the_highest_filled_state_percent": {"Se 4p": 70, "Tl 6s": 18, "V 3d": 7, "Tl 6p": 2, "the rest": 3}, "shares_of_the_lowest_empty_state_percent": {"V 3d": 71, "Se 4p": 17, "Tl 6p": 8, "the rest": 4}}, "structure": {"cell": {"a": 7.707, "c": 8.123}, "sites": [["Rb", "2a", 0, 0, 0], ["Tl", "4c", 0, 0.5, 0], ["V", "2b", 0, 0, 0.5], ["Se", "8i", 0.1752, 0.1752, 0.3456]], "relaxed_in": "r²SCAN+rVV10", "starting_structure": "a calculated one from the Open Quantum Materials Database"}, "ground_state": {"method": "r²SCAN+rVV10", "program": "our DFT code", "energy_above_hull_meV_per_atom": 6, "magnetic_order": "none"}, "notes_on_the_results": {"notes": ["Part of Tl 6p lies far down, among the s bands, which pull its lower mark down to −12.0 eV, and can pull its centre too, which comes out at −3.60 eV, so neither is given as a value.", "The highest energy at which Rb 4p holds most of the states is −10.00 eV, and the next band begins 4.10 eV above that."]}, "run_times": {"this_property": ["Our DFT code, r²SCAN+rVV10 single point with density of states (8 atoms, 5×5×5 k-mesh, 10×10×10 k-mesh for the density of states): 16 s on 16 vCPUs (AMD EPYC)."]}}